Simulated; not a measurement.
{"material": "amorphous C₅₃H₁₉Si₁₉O₉ at 2.348 g/cm³", "nominal_atomic_percent": {"C": 53.0, "H": 19.0, "O": 9.0, "Si": 19.0}, "how_its_cells_were_made": "Learned potentials (NEPs) cooled 6 melts of about 116 atoms (starting temperature 4000 K) at 8.8 to 140 K/ps, at the stated density. Of several coolings of each, the amorphous one of lowest energy was annealed by the learned potential PET-MAD. The amorphous ones were 4 from NEP89. VASP, in r²SCAN+rVV10 without spin, then relaxed each glass's atoms at 0 K. Springs hindered gas molecules from forming while it was hot, and O from bonding to C or H. The density is an input. So fast a quench leaves far more dangling bonds than a real film has, and the composition may really crystallise or unmix.", "cells": 4, "density": {"method": "It's an input.", "g_per_cm3": 2.35}, "pressure": {"method": "The static pressure at that density, in r²SCAN+rVV10 by our DFT code.", "known_error": "It was within 1.5 GPa of VASP's in 19 films. It depends on the quench, and isn't a prediction of a deposited film's stress.", "gpa": 2.5}, "thermal_conductivity": {"method": "Calculated by the harmonic theory of Allen and Feldman, in r²SCAN+rVV10 without spin, by our plane-wave PAW DFT code. That relaxed each cell's atoms again at its volume, to 0.003 eV/Å, and found its force constants by perturbation theory, at 500 eV and the k-point (¼, ¼, ¼). They were interpolated to 4×4×4 wavevectors. The long-ranged forces of the Born charges are left out in every cell, where the filled and empty levels at that k-point, which may be a defect's, lie within 0.5 eV, and the levels there are smeared by 0.05 eV. A mode's diffusivity sums its couplings to the others by the heat flux, and we gave that sum's delta function a Gaussian's standard deviation of 2.1 meV, which is four spacings of the lower half of the modes. The modes have Bose–Einstein statistics, and the structure is frozen at every temperature. Anharmonicity, the long free paths of sound waves, any electrons' heat and a film's interfaces are left out.", "known_error": "It failed its check, and can read far too low. For 17 films of silicon nitride, silicon and carbon at room temperature, it gave a median 0.7 of the measured value, and 0.4 to 1.0 for eight in ten. It told them apart no better than one constant does. Hydrogenated silicon came out at a third of the measured value, and a bulk diamond-like carbon at under a tenth. Three carbon films read 0.8 to 1.5 at room temperature, and 0.4 to 0.9 at 100 K.", "numerical_tests": "In tests on ten networks' cells, more k-points moved the value at 300 K by 1% or less, and the Born charges' forces by up to 3%. Twice the atoms raised silicon's by 11%. VASP's force constants, with our own sum, agreed within about 1% in one cell.", "cautions": ["Some of these results are doubtful; see the notes after them."], "at_300_k_w_per_m_k": 1.0, "its_standard_error_over_the_cells": 0.04, "by_cell_at_300_k_w_per_m_k": {"1": 1.1, "2": 0.926, "3": 0.962, "4": 1.01}, "thermal_diffusivity_at_300_k_mm2_per_s": 0.525, "by_temperature_w_per_m_k": {"100 K": 0.394, "150 K": 0.609, "200 K": 0.776, "250 K": 0.904, "300 K": 1.0, "400 K": 1.13, "500 K": 1.22, "600 K": 1.27}, "notes_on_the_results": {"cautions": ["In cells 1, 3 and 4, halving or doubling the Gaussian changes the value at 100 K by 11 to 14%."]}}, "minimum_thermal_conductivity": {"method": "Cahill and Pohl's formula, for comparison, with the speeds of sound from Voigt's averages of VASP's r²SCAN+rVV10 elastic constants. For those a learned potential proposed how the ions follow a strain.", "known_error": "For 17 films, the value at 300 K was a median 0.75 of the measured one, and 0.55 to 1.5 for eight in ten. It told them apart no better than one constant does.", "longitudinal_and_transverse_speeds_km_per_s": [9.4, 5.42], "at_300_k_w_per_m_k": 1.7, "at_high_temperature_w_per_m_k": 2.5}, "thermodynamics": {"method": "Our harmonic sums over the same r²SCAN+rVV10 modes of our DFT code, at constant volume.", "known_error": "They weren't checked against measurements. They leave out anharmonicity, expansion, the glass transition and the configurational entropy.", "heat_capacity_j_per_g_k": {"100 K": 0.203, "150 K": 0.368, "200 K": 0.527, "250 K": 0.677, "300 K": 0.812, "400 K": 1.04, "500 K": 1.21, "600 K": 1.33}, "vibrational_entropy_at_300_k_j_per_k_and_mole_of_atoms": 8.17, "zero_point_energy_mev_per_atom": 162.0}, "vibrations": {"method": "Our sums over the same harmonic r²SCAN+rVV10 modes and Allen–Feldman diffusivities of our DFT code, with the cells pooled. A participation ratio is 1 where all atoms share a mode's energy equally.", "known_error": "They weren't checked against measurements. In four cells of various glasses, VASP's wavenumbers agreed within about 5 cm⁻¹ (root mean square). So small a cell describes the lowest band poorly, and overstates a localised mode's participation ratio.", "columns": ["per cent of the modes", "their mean diffusivity in mm²/s", "per cent of the conductivity at 300 K", "their mean participation ratio at Γ"], "by_wavenumber_per_cm": {"0 to 200": [7.6, 0.995, 31.9, 0.29], "200 to 400": [17.2, 0.607, 38.6, 0.34], "400 to 600": [14.9, 0.446, 18.7, 0.35], "600 to 800": [15.6, 0.259, 7.6, 0.31], "800 to 1000": [12.0, 0.148, 2.1, 0.16], "1000 to 1200": [11.3, 0.102, 0.8, 0.14], "1200 to 1400": [8.5, 0.072, 0.2, 0.11], "1400 to 1600": [5.7, 0.065, 0.1, 0.08], "1600 to 1800": [0.8, 0.015, 0.0, 0.05], "1800 to 2000": [0.1, 0.0, 0.0, 0.01], "2000 to 2200": [0.4, 0.0, 0.0, 0.01], "2200 to 2400": [0.4, 0.0, 0.0, 0.01], "2400 to 2600": [0.1, 0.0, 0.0, 0.01], "2600 to 2800": [0.1, 0.0, 0.0, 0.01], "2800 to 3000": [1.7, 0.0, 0.0, 0.01], "3000 to 3200": [3.4, 0.001, 0.0, 0.01], "3200 to 3400": [0.3, 0.0, 0.0, 0.01]}}, "notes_on_the_results": {"remarks": ["2 of the 6 melts ended with crystallites or stacked layers, and are left out."]}, "run_times": ["r²SCAN+rVV10 relaxation, perturbation theory and Allen–Feldman sums in our DFT code, 4 runs (115 to 117 atoms): 368 to 568 s each on 16 vCPUs (AMD EPYC)."]}